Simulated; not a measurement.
{"formula": "Ge2TeSe", "space_group": "R3m", "property": "point defect", "of": {"defect": "F on Te's site"}, "method": {"name": "DD-RSH-CAM supercell at one k-point, with the atoms held where r²SCAN+rVV10 left them after a search in PBEsol, and corrected for its size", "program": "VASP 6.6.1, with our DFT code for the band gap and the permittivities, and pydefect 0.10.1 for the correction", "known_error": "Seventeen donors' levels were 0.19 eV from measured ones on average, but the six deeper than 0.1 eV were 0.4 off and the worst 1.7."}, "notes": ["Charges from +1 to −1 were calculated, in a supercell of 48 atoms whose images lie 11.4 Å apart. There, at one mean-value k-point, away from Γ, VASP relaxed 13 defect structures with PBEsol, and then, with r²SCAN+rVV10, the best at each charge that the defect held. A relaxation stops, often at its first step in the second functional, once it is predicted to gain under 4 meV more in the first or 8 meV in the second, and that gain is counted. One that runs out of steps may have up to 50 meV left. The size correction (after Kumagai and Oba) uses a static permittivity of 16 to 26 by axis.", "Only the nearest neighbours are listed, so longer bonds may be left out.", "A shallow level's depth isn't the hybrid's own, since the model takes its mass and permittivity from the study in r²SCAN.", "The remaining notes are on the crystal's structure and ground state.", "With spin–orbit coupling a gap in r²SCAN+rVV10 is usually too narrow, so it needn't be nearer the real one than the gap without."], "caution": "Some of these results are doubtful; see the notes after them.", "values": {"host_band_gap_eV": 0.36, "stable_charges": [0, -1], "transition_levels": [{"charges": "0/-1", "above_valence_band_eV": 0.01, "below_conduction_band_eV": 0.35, "kind": "shallow acceptor"}]}, "structure": {"cell": {"a": 3.941, "c": 23.933}, "sites": [["Ge", "3a", 0, 0, 0], ["Ge", "3a", 0, 0, 0.17], ["Te", "3a", 0, 0, 0.5681], ["Se", "3a", 0, 0, 0.3864]], "relaxed_in": "r²SCAN+rVV10", "starting_structure": "a calculated one from the Alexandria database"}, "ground_state": {"method": "r²SCAN+rVV10", "program": "our DFT code", "energy_above_hull_meV_per_atom": 85, "magnetic_order": "none"}, "notes_on_the_results": {"notes": ["VASP then ran DD-RSH-CAM on two of the defect's structures and on the perfect cell, with the atoms held. Those are the states that were stable in r²SCAN or might become so, and the hybrid hasn't tested any other charge. The valence-band top is the perfect cell's highest level, moved by r²SCAN's step from its k-point to the true top, and the gap of 0.4 eV is DD-RSH-CAM's by our DFT code. These values leave out spin–orbit coupling, which narrows the ground state's gap by 0.14 eV. DD-RSH-CAM's share of exact exchange falls from 100% at short range to 6% at long range, which is the inverse of the crystal's electronic permittivity, and is half way between at 0.4 Å.", "As the Fermi level rises through the gap, the defect's charge goes from 0 to −1. (0/−1) is shallow: no deeper state of its hole was found, and a hydrogen-like model with a calculated band mass of 0.4 free-electron masses binds it by roughly 0.011 eV. No positive state was found to be stable in the gap.", "Counting from the valence-band top, the study from r²SCAN+rVV10's energies, in HSE06's gap of 0.5 eV, has (0/−1) shallow, about 0.011 eV from the valence-band top by a hydrogen-like model.", "At a charge of −1, it has 2 Ge at 1.97 to 2.14 Å, where Te had 6 Ge at 2.75 to 3.28 Å (of which 4 Ge are now 3.69 to 4.24 Å away), and lies 1.2 Å off the site, and one Ge atom has moved 2.5 Å off its site.", "In DD-RSH-CAM some of the charge is in a band at a charge of 0, so that state is left out.", "These further numbers aren't settled. A state at a charge of 0 isn't counted, since some of the charge is in a band. If it is counted, then by DD-RSH-CAM's own states, at 0 and −1, (0/−1) lies 0.23 eV inside the valence band. The energy of so spread a hole depends on the cell. At its one k-point, the perfect crystal's highest filled level lies 0.42 eV below the valence-band top, and the hole gains up to 0.11 eV by exchange with itself.", "The remaining notes are on the crystal's structure and ground state.", "Another structure of this formula, one from the Materials Project in space group R-3m, whose strongest bonds, judged by their lengths, form a three-dimensional network, lies 11 meV per atom below the crystal.", "In r²SCAN+rVV10, a gap as narrow as this crystal's is often half the real one, or less."]}, "run_times": {"this_property": ["Our DFT code, r²SCAN DFPT permittivity and Born charges with their ground state (4 atoms, 256 k-points, 864-point k-mesh for the density and further k-points of its own for the field's response): 77 s on 4 vCPUs (AMD EPYC).", "Our DFT code, RPA@r²SCAN dielectric matrix at one q-point with its ground state (4 atoms, 4 k-points, 963 empty bands, 150 eV screening cutoff): 7 s on 16 vCPUs (AMD EPYC).", "Our DFT code, DD-RSH-CAM single point (4 atoms, 196 k-points): 42 s on 16 vCPUs (AMD EPYC).", "Our DFT code, DD-RSH-CAM's screened stand-in single point with band energies (4 atoms, 196 k-points, bands at 6 k-points): 98 s on 16 vCPUs (AMD EPYC).", "Our DFT code, r²SCAN single point, 2 runs (4 atoms): 5 s (100 k-points) and 7 s (432 k-points) on 4 vCPUs (AMD EPYC).", "Our DFT code, r²SCAN single point with band energies, 6 runs (4 atoms, 256 k-points): from 6 s (bands at 23 k-points) to 10 s (bands at 152 k-points) on 4 vCPUs (AMD EPYC), summing to 45 s.", "Our DFT code, HSE06 single point with band energies (4 atoms, 196 k-points, bands at 6 k-points): 80 s on 16 vCPUs (AMD EPYC).", "Our DFT code, r²SCAN DFPT Γ-point phonons, permittivity and Born charges with their ground state (4 atoms, 256 k-points, 864-point k-mesh for the density and further k-points of its own for the field's response): 37 s on 16 vCPUs (AMD EPYC).", "pydefect, finite-size charge corrections, 12 runs: 2 to 3 s each on 4 vCPUs (AMD EPYC), summing to 28 s.", "Its runs, timed or not, include those on the perfect crystal, and the semilocal search for the defect's structures."]}}